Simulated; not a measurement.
{"formula": "C5H4BrClCuN", "space_group": "P2_1/c", "property": "refractive index and optical absorption", "method": {"name": "r²SCAN+rVV10 by independent particles, moved to HSE06's gap, without excitons, local fields, phonons or spin–orbit coupling", "program": "dft", "known_error": "In our tests on 54 crystals with direct gaps over 1.2 eV, it missed the refractive index measured below the gap by 3% on average, while Abbe numbers were about a quarter too high, and absorption near the edge was often only half the measured."}, "notes": ["Local fields would lower the index and the absorption most for light polarised perpendicular to its chains.", "The onsets share the error of HSE06's gap. In our tests on 80 compounds of Cu or Ag, HSE06 missed the measured gap by 0.35 eV on average, and was usually too narrow.", "The remaining notes are on the crystal's structure and ground state.", "r²SCAN binds monovalent Cu in halides too weakly against divalent Cu and the metal, by 0.3 to 0.5 eV for each Cu atom in our tests against measurement. So it makes the real CuCl, CuBr and CuI unstable, and halides with less Cu too stable.", "r²SCAN+rVV10 puts Cu's and Ag's filled d levels too high, so such a compound's gap is typically 0.6 to 1.1 eV too narrow, and can close."], "values": {"refractive_index_at_long_wavelengths": 1.89, "electronic_permittivity": 3.57, "refractive_index_at_589_nm": 1.96, "refractive_index_at_589_nm_by_polarisation": {"along b": 1.78, "at 39° from a": 2.01, "at 27° from c": 2.08}, "birefringence_at_long_wavelengths": 0.242, "birefringence_at_589_nm": 0.296, "abbe_number": 14, "onset_of_direct_absorption_at_1_per_μm_eV": 3.04, "onset_above_band_gap_eV": 0.29, "onset_of_direct_absorption_at_10_per_μm_eV": 3.41, "direct_absorption_at_589_nm_per_μm": 0, "efficiency_of_an_ideal_solar_cell_0.5_μm_thick_by_direct_absorption_percent": 3.6}, "structure": {"cell": {"a": 8.698, "b": 3.774, "c": 20.708, "beta": 102.28}, "sites": [["N", "4e", 0.1947, 0.0638, 0.1591], ["H", "4e", 0.0419, 0.6547, 0.5783], ["H", "4e", 0.3635, 0.2724, 0.2346], ["H", "4e", 0.4154, 0.6888, 0.3241], ["H", "4e", 0.472, 0.0913, 0.9357], ["Cu", "4e", 0.026, 0.136, 0.2092], ["C", "4e", 0.1631, 0.5812, 0.5986], ["C", "4e", 0.2803, 0.6378, 0.5636], ["C", "4e", 0.344, 0.1567, 0.1856], ["C", "4e", 0.4348, 0.9545, 0.0907], ["C", "4e", 0.4659, 0.1071, 0.1531], ["Br", "4e", 0.1583, 0.1249, 0.3277], ["Cl", "4e", 0.2305, 0.68, 0.9852]], "relaxed_in": "r²SCAN+rVV10", "starting_structure": "a measured one from the Crystallography Open Database"}, "ground_state": {"method": "r²SCAN+rVV10", "program": "dft", "energy_above_hull_meV_per_atom": 286, "magnetic_order": "none"}, "notes_on_the_results": {"notes": ["Every transition is moved up by 1.17 eV, which makes the least direct gap 3.02 eV, as in HSE06. The band gap in HSE06 is 2.75 eV, and without phonons nothing is absorbed between the two.", "The transition across r²SCAN+rVV10's least direct gap, at Γ, is weak: its Kane energy 2|p|²/m is 0.01 eV, as a mean over polarisations. Several states lie at each end, and the Kane energy is summed over those at one end. The first transition at that point whose mean Kane energy is 1 eV or more lies 2.79 eV higher.", "The polarisations' onsets lie close together: their spread, from where one reaches 1 per μm to where all do, is 0.04 eV.", "Up to 10 eV, the mean ε₂, smoothed by 0.1 eV, has 5 peaks, of which the lowest in energy and the most prominent are 2.2 at 3.8 eV, 3.0 at 5.5 eV, 4.7 at 6.3 eV and 2.7 at 8.4 eV.", "Sunlight (AM1.5G) offers 3.5 mA/cm² above the band gap of 2.75 eV, of which a film 500 nm thick on a mirror, with no reflection at its front, absorbs 1.6 by direct transitions. With only the radiative loss of a perfect absorber with that gap, a film's efficiency would be 3.6%.", "The remaining notes are on the crystal's structure and ground state.", "Its volume ends 6% smaller than in the measured structure from which it began. The calculation leaves out thermal and zero-point expansion."]}, "run_times": {"this_property": ["HSE06 single point with band energies (52 atoms, 18 k-points, bands at 7 k-points): 38 s on 32 vCPUs (AMD EPYC).", "r²SCAN+rVV10 single point with independent-particle optics (52 atoms, 30 k-points, 270 bands, k·p interpolation between the k-points): 47 s on 16 vCPUs (AMD EPYC).", "r²SCAN+rVV10 single point with independent-particle optics (52 atoms, 30 k-points, 1 k-point for the optics, 72 empty bands): 42 s on 16 vCPUs (AMD EPYC).", "Together these used 44 vCPU-minutes."]}}